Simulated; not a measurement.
{"formula": "Ti5NbSb2", "space_group": "P-4m2", "property": "relaxed structure and formation energy", "method": {"name": "r²SCAN", "program": "dft", "known_error": "On compounds other than oxides and halides in our tests, it missed measured formation enthalpies by 0.06 eV per atom and volumes by 1.6% on average. Its competing phases and elements may have used any of our builds. Put on one zero, their energies agreed within 0.13 meV per atom in nine of ten, but about one magnetic run in fifty ended in another state."}, "notes": ["A learned potential took the relaxation's first steps, and DFT finished it. No distortion of lower symmetry was looked for, except any that an order of spins or orbitals brings, so the crystal may be unstable against one.", "The values with spin–orbit coupling rest on a further run, with no atom moved and the spins started along c. All the others leave it out.", "The hull is built from a list of measured and predicted phases of these elements, in the same method. Most of those were relaxed by a learned potential and then loosely by DFT, which in a few left the potential's cell as it was.", "In our tests the cohesive energies of 22 transition metals missed by 0.4 eV per atom on average, and a compound carries its elements' errors in proportion.", "The states at the Fermi level are averaged over about 0.1 eV.", "A label such as Ti1 counts that element's sites, in the structure's order.", "The formation energy is relative to ω-Ti (lower in r²SCAN than its usual form), bcc Nb and rhombohedral Sb.", "Our list of phases has no other structure of this formula, so none was compared.", "r²SCAN can give a metal moments that are too large, or that the real one lacks, and can choose the wrong order."], "values": {"formation_energy_eV_per_atom": -0.43, "energy_above_hull_meV_per_atom": 0, "cohesive_energy_eV_per_atom": 4.8, "band_gap_eV": 0.0, "states_at_fermi_level_per_eV_per_atom": 0.63, "unenhanced_sommerfeld_coefficient_mJ_per_K2_per_mol_of_atoms": 1.48, "density_g_per_cm3": 6.66, "volume_Å3_per_atom": 17.94, "magnetic_order": "ferromagnetic", "kind_of_order_is_decided_in_this_method": true, "net_moment_μB_per_formula_unit": 4.4, "formation_energy_with_spin_orbit_eV_per_atom": -0.428, "band_gap_with_spin_orbit_eV": 0.0, "states_at_fermi_level_with_spin_orbit_per_eV_per_atom": 0.63, "dimensions_of_bonding": 3, "is_polar": false, "nearest_neighbours_Å": {"Ti–Ti": 2.6, "Ti–Nb": 2.61, "Ti–Sb": 2.91}, "neighbours": {"Ti1": "2 Nb at 2.61 Å (180° apart), 4 Sb at 2.91 Å and 8 Ti at 3.22 Å", "Ti2": "8 Ti (2 at 2.60 to 2.65 and 6 at 3.14 to 3.29 Å), 4 Sb (1 at 2.91, 1 at 2.93 and 2 at 2.94 Å) and 2 Nb at 3.18 Å", "Nb": "10 Ti (2 at 2.61 and 8 at 3.18 Å, the nearest two 180° apart) and 4 Sb at 2.94 Å", "Sb": "10 Ti (4 at 2.91, 2 at 2.93 and 4 at 2.94 Å) and 2 Nb at 2.94 Å [icosahedron]"}, "lowest_mixture_of_other_formulas": [{"formula": "Ti3Sb", "space_group": "Pm-3n", "share_of_atoms": 0.833, "formation_energy_eV_per_atom": -0.444, "structure_is_from": "the Materials Project"}, {"formula": "Nb3Sb", "space_group": "Pm-3n", "share_of_atoms": 0.167, "formation_energy_eV_per_atom": -0.364, "structure_is_from": "the Materials Project"}], "energy_above_that_mixture_meV_per_atom": 0}, "structure": {"cell": {"a": 5.242, "c": 5.225}, "sites": [["Ti", "1a", 0, 0, 0], ["Ti", "4k", 0.2476, 0.5, 0.2591], ["Nb", "1d", 0, 0, 0.5], ["Sb", "2g", 0, 0.5, 0.7568]], "relaxed_in": "r²SCAN", "before_relaxation": {"source": "a calculated one from the Open Quantum Materials Database", "space_group": "P-4m2", "cell": {"a": 5.221, "c": 5.22}, "sites": [["Ti", "1a", 0, 0, 0], ["Ti", "4k", 0.2505, 0.5, 0.2587], ["Nb", "1d", 0, 0, 0.5], ["Sb", "2g", 0, 0.5, 0.7579]]}}, "notes_on_the_results": {"notes": ["The relaxed crystal is itself among the listed phases, one from OQMD."]}, "run_times": {"relaxation_and_ground_state": ["The learned potential PET-MAD, first guess at the structure, which DFT may not use (8 atoms): 13 s on 4 vCPUs (AMD EPYC).", "r²SCAN single point, 9 runs (8 atoms): from 12 s (54 k-points, spin-polarised) to 43 s (588 k-points, spin-polarised) on 4 vCPUs (AMD EPYC), summing to 4.0 min.", "r²SCAN single point, 11 runs (spin-polarised): from 16 s (8 atoms, 320 k-points, light settings) to 57 s (16 atoms, 160 k-points, light settings) on 16 vCPUs (AMD EPYC), summing to 5.5 min.", "r²SCAN relaxation, 3 runs (spin-polarised): from 20 s (8 atoms, 250 k-points, 5 steps) to 42 s (16 atoms, 128 k-points, 5 steps) on 16 vCPUs (AMD EPYC), summing to 98 s.", "r²SCAN single point with band energies (8 atoms, 600 k-points, bands at 168 k-points, spin-polarised): 24 s on 16 vCPUs (AMD EPYC).", "r²SCAN single point with density of states (8 atoms, 128 k-points, 1,024-point k-mesh for the density of states, spin-polarised): 17 s on 16 vCPUs (AMD EPYC).", "r²SCAN+SOC single point with density of states (8 atoms, 128 k-points, 1,024-point k-mesh for the density of states): 25 s on 16 vCPUs (AMD EPYC).", "Together these used 2.5 vCPU-hours."]}}